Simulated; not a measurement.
{"formula": "Ti3Cu4Sn4", "space_group": "Immm", "property": "relaxed structure and formation energy", "method": {"name": "r²SCAN", "program": "dft", "known_error": "On alloys and other crystals with few anions or none in our tests, it missed measured formation enthalpies by 0.05 eV per atom and volumes by 1.5% on average. Its competing phases and elements may have used any of our builds. Put on one zero, their energies agreed within 0.13 meV per atom in nine of ten, but about one magnetic run in fifty ended in another state."}, "notes": ["A learned potential took the relaxation's first steps, and DFT finished it. No distortion of lower symmetry was looked for, except any that an order of spins or orbitals brings, so the crystal may be unstable against one.", "The values with spin–orbit coupling rest on a further run, with no atom moved and the spins started along c. All the others leave it out.", "The hull is built from a list of measured and predicted phases of these elements, in the same method. Most of those were relaxed by a learned potential and then loosely by DFT, which in a few left the potential's cell as it was.", "In our tests the cohesive energies of 22 transition metals missed by 0.4 eV per atom on average, and a compound carries its elements' errors in proportion.", "The states at the Fermi level are averaged over about 0.1 eV.", "A label such as Ti1 counts that element's sites, in the structure's order.", "The formation energy is relative to ω-Ti (lower in r²SCAN than its usual form), fcc Cu and grey Sn.", "Our list of phases has no other structure of this formula, so none was compared.", "r²SCAN puts grey tin, the reference for Sn, about 0.1 eV per atom too far below white tin, the metal (against the real difference in Mehl et al., arXiv:2010.07168). So a metal's formation energy can be about 0.1 eV too high for each Sn atom, as our fit to measured intermetallics also finds, with a wide scatter. That changes its energy above the hull only where elemental Sn is a competing phase.", "r²SCAN can give a metal moments that are too large, or that the real one lacks, and can choose the wrong order."], "values": {"formation_energy_eV_per_atom": -0.07, "energy_above_hull_meV_per_atom": 135, "cohesive_energy_eV_per_atom": 3.95, "band_gap_eV": 0.0, "states_at_fermi_level_per_eV_per_atom": 0.37, "unenhanced_sommerfeld_coefficient_mJ_per_K2_per_mol_of_atoms": 0.88, "density_g_per_cm3": 7.5, "volume_Å3_per_atom": 17.56, "magnetic_order": "ferromagnetic", "kind_of_order_is_decided_in_this_method": true, "net_moment_μB_per_formula_unit": 1.82, "formation_energy_with_spin_orbit_eV_per_atom": -0.07, "band_gap_with_spin_orbit_eV": 0.0, "states_at_fermi_level_with_spin_orbit_per_eV_per_atom": 0.38, "dimensions_of_bonding": 3, "is_polar": false, "nearest_neighbours_Å": {"Cu–Sn": 2.51, "Ti–Sn": 2.88}, "neighbours": {"Ti1": "6 Sn (2 at 2.88 and 4 at 2.89 Å) [octahedron]", "Ti2": "6 Sn (4 at 3.00 and 2 at 3.05 Å), 6 Cu (2 at 3.03 and 4 at 3.05 Å) and 1 Ti at 3.23 Å", "Cu": "4 Sn (1 at 2.51, 2 at 2.52 and 1 at 2.54 Å), 3 Cu (1 at 2.74 and 2 at 2.90 Å) and 3 Ti (1 at 3.03 and 2 at 3.05 Å)", "Sn1": "2 Cu at 2.51 Å (150° apart), 6 Ti (2 at 2.89 and 4 at 3.00 Å) and 1 Sn at 2.90 Å", "Sn2": "6 Cu (4 at 2.52 and 2 at 2.54 Å) and 3 Ti (1 at 2.88 and 2 at 3.05 Å)"}, "lowest_mixture_of_other_formulas": [{"formula": "Ti2Sn3", "space_group": "Cmce", "share_of_atoms": 0.511, "formation_energy_eV_per_atom": -0.303, "structure_is_from": "the Materials Project"}, {"formula": "Cu", "share_of_atoms": 0.364}, {"formula": "Ti6Sn5", "space_group": "P6_3/mmc", "share_of_atoms": 0.125, "formation_energy_eV_per_atom": -0.397, "structure_is_from": "the Materials Project"}], "energy_above_that_mixture_meV_per_atom": 135}, "structure": {"cell": {"a": 4.14, "b": 6.922, "c": 13.483}, "sites": [["Ti", "2a", 0, 0, 0], ["Ti", "4j", 0.5, 0, 0.3802], ["Cu", "8l", 0, 0.3024, 0.3204], ["Sn", "4h", 0, 0.2097, 0.5], ["Sn", "4i", 0, 0, 0.2137]], "relaxed_in": "r²SCAN", "before_relaxation": {"source": "a guess, made by putting other elements into a structure that a learned potential had relaxed, and scaling its cell", "space_group": "Immm", "cell": {"a": 4.148, "b": 6.64, "c": 13.764}, "sites": [["Ti", "2a", 0, 0, 0], ["Ti", "4j", 0.5, 0, 0.3768], ["Cu", "8l", 0, 0.3066, 0.3289], ["Sn", "4h", 0, 0.2, 0.5], ["Sn", "4i", 0, 0, 0.2154]]}}, "run_times": {"relaxation_and_ground_state": ["The learned potential PET-MAD, first guess at the structure, which DFT may not use (11 atoms): 13 s on 4 vCPUs (AMD EPYC).", "r²SCAN single point, 5 runs (11 atoms): from 8 s (192 k-points, light settings) to 42 s (192 k-points, spin-polarised, light settings) on 4 vCPUs, summing to 1.9 min.", "r²SCAN single point, 14 runs (spin-polarised): from 5 s (11 atoms, 240 k-points, light settings) to 62 s (22 atoms, 96 k-points, light settings) on 16 vCPUs, summing to 6.6 min.", "r²SCAN relaxation (11 atoms, 192 k-points, spin-polarised, 5 steps): 15 s on 16 vCPUs (AMD EPYC).", "r²SCAN single point (22 atoms, 144 k-points, spin-polarised, light settings): 2.0 min on 16 vCPUs (Intel Xeon).", "r²SCAN single point with band energies (11 atoms, 480 k-points, bands at 193 k-points, spin-polarised): 35 s on 16 vCPUs (AMD EPYC).", "r²SCAN single point with density of states (11 atoms, 135 k-points, 1,080-point k-mesh for the density of states, spin-polarised): 14 s on 16 vCPUs (AMD EPYC).", "r²SCAN+SOC single point with density of states (11 atoms, 135 k-points, 1,080-point k-mesh for the density of states): 44 s on 16 vCPUs (AMD EPYC).", "Together these used 2.9 vCPU-hours."]}}